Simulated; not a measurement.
{"formula": "Sr2CuZn5", "space_group": "Cmcm", "property": "plasma frequency and Fermi velocity", "method": {"name": "r²SCAN", "program": "The DFT code and BoltzTraP2 26.3.1", "known_error": "In our tests on 28 metals, its plasma frequencies missed the measured ones by 13% in the median and were mostly too high, most of all in the magnets Fe and FeSn, at 1.7 and 2.6 times the measured."}, "notes": ["BoltzTraP2 interpolated the bands from 1920 irreducible k-points. The sums over the Fermi surface are at 300 K, without spin–orbit coupling. The plasma frequency is Drude's, unscreened. All electrons are taken to have one mean free path λ, which isn't calculated. Correlations that make electrons heavier are left out."], "values": {"plasma_frequency_eV": 3.66, "rms_fermi_velocity_1e5_m_per_s": 4.71, "resistivity_times_mean_free_path_1e-16_ohm_m2": 19.0, "lowest_plasma_frequency_eV": 3.1, "highest_plasma_frequency_eV": 3.92, "resistivity_times_mean_free_path_along_best_axis_1e-16_ohm_m2": 16.7, "resistivity_times_mean_free_path_along_worst_axis_1e-16_ohm_m2": 26.0}, "structure": {"cell": {"a": 4.501, "b": 16.62, "c": 9.026}, "sites": [["Sr", "4a", 0, 0, 0], ["Sr", "4c", 0, 0.2022, 0.25], ["Cu", "4c", 0, 0.5613, 0.25], ["Zn", "4c", 0, 0.4074, 0.25], ["Zn", "8f", 0, 0.182, 0.6111], ["Zn", "8f", 0, 0.3481, 0.5176]], "relaxed_in": "r²SCAN", "starting_structure": "a calculated one from the Alexandria database"}, "ground_state": {"method": "r²SCAN", "program": "dft", "energy_above_hull_meV_per_atom": 62, "magnetic_order": "none"}, "notes_on_the_results": {"notes": ["The plasma frequency is 3.92 eV along c, 3.88 along a and 3.10 along b, with a root mean square of 3.66. On their own k-mesh, these sums have 0.49 states per eV and atom at the Fermi level.", "The resistivity times λ is 16.7 × 10⁻¹⁶ Ω m² along a, 16.9 along c and 26.0 along b, with a harmonic mean of 19.0."]}, "run_times": {"this_property": ["r²SCAN single point with band energies, 10 runs (16 atoms, 144 k-points): from 18 s (bands at 56 k-points) to 91 s (bands at 960 k-points) on 16 vCPUs, summing to 8.6 min.", "BoltzTraP2, band interpolation and Boltzmann transport, 5 runs (16 atoms, 10 bands): from 3 s (56 irreducible k-points) to 22 s (1,920 irreducible k-points) on 4 vCPUs (AMD EPYC), summing to 38 s.", "Together these used 2.3 vCPU-hours."]}}